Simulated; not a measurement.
{"formula": "Ag3PO4", "space_group": "P-43n", "property": "the gap and the moments in a hybrid functional", "method": {"name": "a hybrid functional, starting from the crystal as relaxed in r²SCAN", "program": "dft", "settings": {"hybrid": "r2SCANh"}, "run_in": "r²SCANh", "as_run": ["The DFT code calculated the crystal as relaxed in r²SCAN, with no atom moved, in r²SCANh, which has 10% exact exchange at every range, with the rest of exchange and correlation from r²SCAN."], "in_general": "Bands and any moments are made self-consistent in the hybrid from the ground state's magnetic order, with atoms held and without spin–orbit coupling. The less a crystal screens, the more exact exchange it needs. In our tests against 125 nonmagnetic solids' measured gaps, HSE06 was mostly nearer where PBE0 gave under 5 eV, which averaged 0.5 too wide. PBE0 was nearer above. Beyond 6.5 eV both fell short. The DFT code gives the levels and the moments, and our own scripts find the band edges among them."}, "notes": ["The DFT code calculated the crystal as relaxed in r²SCAN, with no atom moved, in r²SCANh, which has 10% exact exchange at every range, with the rest of exchange and correlation from r²SCAN."], "values": {"band_gap_by_r²SCANh_in_eV": 1.46}, "structure": {"cell": {"a": 6.019}, "sites": [["Ag", "6c", 0.25, 0.5, 0], ["P", "2a", 0, 0, 0], ["O", "8e", 0.1488, 0.1488, 0.1488]], "relaxed_in": "r²SCAN", "starting_structure": "a measured one from the Crystallography Open Database"}, "notes_on_the_results": {"notes": ["Band gap (r²SCANh): 1.46 eV, indirect, from M to Γ. The least direct gap is 1.59 eV, at Γ. r²SCAN's own gap is 0.59 eV, and its least direct gap is 0.72 eV."]}, "run_times": {"this_calculation": ["r²SCANh single point (16 atoms, 5×5×5 k-mesh): 76 s on 16 vCPUs (Intel Xeon).", "r²SCANh single point with band energies (16 atoms, 5×5×5 k-mesh, bands at 2 k-points): 99 s on 16 vCPUs (Intel Xeon).", "Together these used 47 vCPU-minutes."]}}